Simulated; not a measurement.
{"property": "hyperfine couplings of a paramagnetic defect, as ESR and ENDOR would see them", "host": "diamond", "formula": "C", "defect": "Mo on a site of C", "symbol": "Mo_C", "charge": 0, "spin_S": "1", "method": "Every coupling is calculated by DFT, and not measured, in the plane-wave PAW program VASP 6.6.1 (a patched build), with the tensors as in Szász, Hornos, Marsman and Gali (Phys. Rev. B 88, 075202). Each is under its method's name: the screened hybrid HSE06; DD-PBE0, an unscreened hybrid with a share of 1/ε∞ = 0.173 of exact exchange (with ε∞ from r²SCAN in our DFT code); the meta-GGA r²SCAN; or the GGA PBEsol. With less exact exchange a trapped carrier tends to spread further. The cell has 216 sites, on r²SCAN's lattice from our DFT code, with the Γ point alone, a cutoff of 400 eV and the PAW files C and Mo_sv_GW. The starting structure and the spin came from an earlier search over sites, shapes and spins, in r²SCAN and HSE06 in our DFT code. HSE06 relaxed it at that spin, aiming at forces under 0.05 eV/Å. Each method was then made self-consistent at that one structure and spin, from HSE06's orbitals. The contact term includes VASP's perturbative term for the core's polarisation at C and Mo, which VASP finds with a GGA's potential in every method. No zero-field splitting is given, since this method can't give one for spins on heavier atoms or on separate anions. The calculation is scalar-relativistic, with no spin–orbit coupling, and so has no g shift and no orbital term. It has no vibrations either. Nuclear spins, moments and abundances are from EasySpin's table, after Stone (IAEA INDC(NDS)-0658 and 0650).", "lab_check": "For transition-metal guests' own nuclei, the method missed its check against 28 measured couplings: HSE06's median error in a coupling's size was 39%, with 8 within 30%. DD-PBE0's was 39%, r²SCAN's 51% and PBEsol's 48%. Even the 16 d³ and d⁵ ions of V to Fe, which have little orbital moment, were all too small in size in HSE06, by 30 to 57%. The 5 d⁷ and d⁸ ions of Co, Ni and Cu, whose orbital term is left out, were all too large, by 15 to 216%. For nuclei other than transition-metal guests' own, the method passed its check against 73 measured couplings of 45 centres: HSE06's median error in a coupling's size was 7%, with 65 within 30%. DD-PBE0's was 7%, r²SCAN's 10% and PBEsol's 19%. HSE06's median error in 16 measured quadrupole couplings' sizes was 8%, and 58 of 71 centres had the point group of their source's model. Signs weren't checked, and many of the measured values were read from abstracts or from others' tables. Another 8 measured centres have no finished calculation.", "known_error": "In tests in HSE06 on a few centres, the largest coupling of the atom with the most spin changed by up to 7% in a cell twice as large (5 centres, in SiC, AlN, Si₃N₄ and HfO₂), by up to 3% with a higher cutoff and finer grids (9 centres), and by under 1% when relaxed further (10). In the first two of those tests, weaker couplings changed by up to 11% and 6%. All of those were at the Γ point. For five more centres in smaller cells of InGaZnO₄, In₂O₃ and ZnO, three of them at a mean-value point, the higher cutoff and finer grids changed none by over 4%. In narrower gaps the spin reaches further, and the errors are larger: for Se⁺ in Si, in PBEsol, 512 sites on a mesh changed the nearest Si's coupling by about 20%, and a weaker one by over a factor of two. Each PAW file was tested on a few small radicals or free ions, against all-electron X2C in PySCF in the same functional, with the coupling's operator by our own code. Each isotope below has VASP's error in a for the worst test with s-like spin, and for the worst with pure p or d spin, whose a comes from polarisation alone, where there was such a test. Those errors are percentages of the all-electron HSE06 value, and a positive one lies on the side away from zero. With p or d spin, much of r²SCAN's and PBEsol's difference from HSE06 in a is this error in the core's treatment, so b and the atoms' spins compare the functionals more fairly. The field gradients weren't tested in that way. Quadrupole couplings of B, Zn, Ga, Ge and In may be somewhat off. Searching 47 defects again, with three times the random moves, found a state that was over 0.1 eV lower at 5 of their 154 stable charges (3%), all in oxides.", "definitions": "Couplings are for H = S·A·I, with the state's whole spin S, and include the sign of the isotope's magnetic moment. The isotropic part a is the contact term. The axial part b is half of the dipolar principal value of largest size, so an axial tensor has a + 2b along its axis and a − b across it. At g = 2, 28.0 MHz splits a line by 1 mT. Vzz is the electric field gradient's principal value of largest size, and η is |Vxx − Vyy|/|Vzz|. In the methods other than HSE06, b and Vzz are from the principal values whose axes lie nearest to HSE06's. An atom's spin is the net spin, in electrons, of all the space that is nearer to it than to any other atom, so a vacancy's is shared among its neighbours. The parts by angular momentum are those within its PAW sphere, which misses much of a diffuse orbital and can take in some of a neighbour's. Places are in Å from the defect's middle. They and the axes are in the Cartesian frame of the primitive cell below. A small v is a vacancy.", "notes": ["Spin lies in the d shell of Mo. Except in high-spin d⁵ and octahedral d³, the missing orbital term can change its couplings by up to a factor of three, or even their sign.", "A list of an atom's neighbours stops at twelve, so more can lie within its range of lengths."], "structure_in_HSE06": {"in_words": "One Mo lies on a 4-fold site of C, with 12 C at 1.86 to 2.59 Å.", "atoms_as_element_x_y_z_spin": ["Mo 0.00 0.00 0.00 1.47", "C -1.07 1.07 -1.08 0.03", "C 1.08 1.07 1.07 0.03", "C -1.07 -1.08 1.07 0.03", "C 1.07 -1.08 -1.07 0.03"]}, "spin_on_all_atoms_by_element": {"HSE06": {"C": 0.53, "Mo": 1.47}, "DD-PBE0": {"C": 0.55, "Mo": 1.45}, "r²SCAN": {"C": 0.57, "Mo": 1.44}, "PBEsol": {"C": 0.63, "Mo": 1.37}}, "isotopes": {"⁹⁵Mo": {"I": "5/2", "γ/2π_MHz/T": -2.788, "Q_barn": -0.022, "natural_abundance_percent": 15.92, "tests_on_radicals": {"with pure d spin": {"all_electron_a_in_HSE06_MHz": 182, "VASP's_error_percent": {"HSE06": -7, "r²SCAN": -14, "PBEsol": -7}}}}, "¹³C": {"I": "1/2", "γ/2π_MHz/T": 10.708, "natural_abundance_percent": 1.07, "tests_on_radicals": {"with s-like spin": {"all_electron_a_in_HSE06_MHz": 288, "VASP's_error_percent": {"HSE06": 1, "r²SCAN": 9, "PBEsol": 5}}, "with pure p spin": {"all_electron_a_in_HSE06_MHz": 83.2, "VASP's_error_percent": {"HSE06": 5, "r²SCAN": 40, "PBEsol": 19}}, "VASP's_error_in_b_in_HSE06_percent": 3}}}, "about_the_shells": "No symmetry was imposed on the runs. The approximate point group has those of the crystal's operations that keep the nearby atoms within 0.07 Å (0.2 Å in a flexible network, if its bonds match), and the main spins and their couplings within 15%, in HSE06 or on a mesh if one was run. Spins and tensors are averaged over it, since the supercell and its k-point often have less symmetry than the defect. Where they split like nuclei by more than that, the group found is too low. A shell is the nuclei of one element that lie about as far from the defect's middle and whose principal values match within about 5% of the largest, by symmetry or by chance. Its values are their mean, and its place, neighbours and axis are those of one of them. Only the defect's own atoms, those with the most spin and the most strongly coupled are given, and none that lies nearly as close to the defect's image in the next cell. The values are for one frozen structure, whose spin can be gathered on fewer atoms than ESR finds. A real centre that hops or tunnels between like distortions shows their average, and one on another of the host's sites may differ.", "approximate_point_group": "Td", "shells": [{"nucleus": "⁹⁵Mo", "count": 1, "role": "the defect's own and the one with the most spin in HSE06", "place_Å": "0.00 0.00 0.00", "neighbours": "12 C at 1.86 to 2.59 Å", "spin_on_each_atom": {"HSE06": 1.474, "DD-PBE0": 1.452, "r²SCAN": 1.435, "PBEsol": 1.372}, "spin_in_its_sphere_in_HSE06": {"s": 0.01, "p": -0.008, "d": 1.367}, "isotropic_a_MHz": {"r²SCAN": 42.0}, "core's_part_of_a_in_HSE06_MHz": 14.0, "axial_b_MHz": {"HSE06": 0.0, "DD-PBE0": 0.0, "r²SCAN": 0.0, "PBEsol": 0.0}, "principal_values_in_HSE06_MHz": [46.6, 46.6, 46.6], "quadrupole_coupling_eQVzz/h_MHz": {"HSE06": 0.0, "DD-PBE0": 0.0, "r²SCAN": 0.0, "PBEsol": 0.0}}, {"nucleus": "¹³C", "count": 12, "place_Å": "-1.83 0.02 -1.83", "from_the_nearest_atom_with_the_most_spin_Å": 2.59, "neighbours": "4 C at 1.50 to 1.56 Å", "spin_on_each_atom": {"HSE06": 0.025, "DD-PBE0": 0.025, "r²SCAN": 0.026, "PBEsol": 0.026}, "spin_in_its_sphere_in_HSE06": {"s": 0.006, "p": 0.012}, "isotropic_a_MHz": {"HSE06": 20.8, "DD-PBE0": 21.1, "r²SCAN": 23.2, "PBEsol": 22.8}, "core's_part_of_a_in_HSE06_MHz": -0.82, "axial_b_MHz": {"HSE06": 1.64, "DD-PBE0": 1.64, "r²SCAN": 1.69, "PBEsol": 1.64}, "principal_values_in_HSE06_MHz": [24.1, 19.2, 19.1], "axis_of_b_in_HSE06": "0.68 0.27 0.68"}, {"nucleus": "¹³C", "count": 4, "place_Å": "-1.07 1.07 -1.08", "from_the_nearest_atom_with_the_most_spin_Å": 1.86, "neighbours": "3 C at 1.50 Å and 1 Mo at 1.86 Å", "spin_on_each_atom": {"HSE06": 0.031, "DD-PBE0": 0.034, "r²SCAN": 0.034, "PBEsol": 0.042}, "spin_in_its_sphere_in_HSE06": {"s": -0.004, "p": -0.026}, "isotropic_a_MHz": {"HSE06": -14.0, "DD-PBE0": -13.1, "r²SCAN": -12.2, "PBEsol": -10.4}, "core's_part_of_a_in_HSE06_MHz": 2.78, "axial_b_MHz": {"HSE06": 0.12, "DD-PBE0": 0.18, "r²SCAN": 0.4, "PBEsol": 0.33}, "principal_values_in_HSE06_MHz": [-14.1, -14.1, -13.8], "axis_of_b_in_HSE06": "-0.58 0.58 -0.58"}, {"nucleus": "¹³C", "count": 12, "place_Å": "-2.71 0.89 -2.71", "from_the_nearest_atom_with_the_most_spin_Å": 3.93, "neighbours": "4 C at 1.52 to 1.55 Å", "spin_on_each_atom": {"HSE06": 0.003, "DD-PBE0": 0.003, "r²SCAN": 0.004, "PBEsol": 0.004}, "spin_in_its_sphere_in_HSE06": {"p": 0.001}, "isotropic_a_MHz": {"HSE06": 1.28, "DD-PBE0": 1.35, "r²SCAN": 1.5, "PBEsol": 1.46}, "core's_part_of_a_in_HSE06_MHz": -0.12, "axial_b_MHz": {"HSE06": 0.42, "DD-PBE0": 0.43, "r²SCAN": 0.46, "PBEsol": 0.45}, "principal_values_in_HSE06_MHz": [2.13, 0.89, 0.84], "axis_of_b_in_HSE06": "0.66 -0.35 0.66"}, {"nucleus": "¹³C", "count": 12, "place_Å": "-2.68 0.89 0.89", "from_the_nearest_atom_with_the_most_spin_Å": 2.96, "neighbours": "4 C at 1.54 to 1.56 Å", "spin_on_each_atom": {"HSE06": 0.003, "DD-PBE0": 0.003, "r²SCAN": 0.002, "PBEsol": 0.004}, "spin_in_its_sphere_in_HSE06": {"p": -0.001}, "isotropic_a_MHz": {"HSE06": -0.09, "DD-PBE0": 0.02, "r²SCAN": -0.22, "PBEsol": 0.22}, "core's_part_of_a_in_HSE06_MHz": 0.14, "axial_b_MHz": {"HSE06": 0.69, "DD-PBE0": 0.68, "r²SCAN": 0.68, "PBEsol": 0.66}, "principal_values_in_HSE06_MHz": [1.3, -0.83, -0.73], "axis_of_b_in_HSE06": "0.91 -0.30 -0.30"}, {"nucleus": "¹³C", "count": 12, "place_Å": "3.58 -3.58 0.00", "from_the_nearest_atom_with_the_most_spin_Å": 5.07, "neighbours": "4 C at 1.52 to 1.54 Å", "spin_on_each_atom": {"HSE06": 0.001, "DD-PBE0": 0.001, "r²SCAN": 0.001, "PBEsol": 0.001}, "isotropic_a_MHz": {"HSE06": 0.81, "DD-PBE0": 0.86, "r²SCAN": 0.99, "PBEsol": 1.09}, "core's_part_of_a_in_HSE06_MHz": 0.0, "axial_b_MHz": {"HSE06": 0.14, "DD-PBE0": 0.14, "r²SCAN": 0.14, "PBEsol": 0.14}, "principal_values_in_HSE06_MHz": [1.08, 0.72, 0.62], "axis_of_b_in_HSE06": "0.70 -0.70 0.12"}, {"nucleus": "¹³C", "count": 12, "place_Å": "3.58 -1.79 -1.79", "from_the_nearest_atom_with_the_most_spin_Å": 4.38, "neighbours": "4 C at 1.53 to 1.55 Å", "spin_on_each_atom": {"HSE06": 0.0, "DD-PBE0": 0.0, "r²SCAN": 0.0, "PBEsol": 0.001}, "isotropic_a_MHz": {"HSE06": 0.63, "DD-PBE0": 0.69, "r²SCAN": 0.73, "PBEsol": 1.01}, "core's_part_of_a_in_HSE06_MHz": 0.02, "axial_b_MHz": {"HSE06": 0.22, "DD-PBE0": 0.22, "r²SCAN": 0.22, "PBEsol": 0.22}, "principal_values_in_HSE06_MHz": [1.07, 0.42, 0.39], "axis_of_b_in_HSE06": "0.86 -0.36 -0.36"}, {"nucleus": "¹³C", "count": 6, "place_Å": "-3.57 0.00 0.00", "from_the_nearest_atom_with_the_most_spin_Å": 3.57, "neighbours": "4 C at 1.54 Å", "spin_on_each_atom": {"HSE06": 0.0, "DD-PBE0": 0.0, "r²SCAN": 0.0, "PBEsol": 0.0}, "isotropic_a_MHz": {"HSE06": 0.03, "DD-PBE0": 0.02, "r²SCAN": 0.02, "PBEsol": -0.06}, "core's_part_of_a_in_HSE06_MHz": -0.01, "axial_b_MHz": {"HSE06": 0.45, "DD-PBE0": 0.45, "r²SCAN": 0.45, "PBEsol": 0.44}, "principal_values_in_HSE06_MHz": [0.93, -0.42, -0.41], "axis_of_b_in_HSE06": "1.00 0.00 0.00"}], "agreement_between_methods": {"about": "Each is against HSE06. The overlap is 1 − Σ|s − s′|/Σ(|s| + |s′|) over all atoms, and is 1 where their spins are the same. The counts and the mean are over the shells above that have a principal value of 5 MHz or more in HSE06, and the mean is of the changes' sizes, in the principal value whose axis lies nearest to that of HSE06's largest.", "DD-PBE0": {"overlap_of_the_atoms'_spins": 0.99, "shells_with_the_same_sign_of_a": "3 of 3", "same_strongest_shell": true, "mean_change_in_the_largest_principal_value_percent": 3}, "r²SCAN": {"overlap_of_the_atoms'_spins": 0.98, "shells_with_the_same_sign_of_a": "3 of 3", "same_strongest_shell": true, "mean_change_in_the_largest_principal_value_percent": 10}, "PBEsol": {"overlap_of_the_atoms'_spins": 0.95, "shells_with_the_same_sign_of_a": "3 of 3", "same_strongest_shell": true, "mean_change_in_the_largest_principal_value_percent": 23}}, "host_crystal": {"space_group": "Fd-3m", "primitive_cell_Å": ["0.0000 1.7799 -1.7799", "-1.7799 -1.7799 0.0000", "0.0000 1.7799 1.7799"], "supercell_matrix": [[-3, 0, 3], [-3, 0, -3], [-3, -6, -3]], "nearest_image_Å": 10.7}, "run_times": ["a rough start in PBEsol or PBEsol+U, an HSE06 relaxation, and the couplings in HSE06 and then in the three other methods, in VASP (216 atoms): 4,953 s on 16 vCPUs (AMD EPYC)."]}